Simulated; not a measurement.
{"material": "amorphous Co₇₂Fe₁₈B₁₀", "nominal_atomic_percent": {"B": 10.0, "Co": 72.0, "Fe": 18.0}, "how_its_cells_were_made": "The learned potential PET-OMat-S 1.0 cooled 4 melts of about 100 atoms (starting temperature 2700 to 2900 K) at 78 to 230 K/ps, with its pressure corrected to DFT's, to 45% of their starting temperature, and then to 300 K in a few ps. VASP, in r²SCAN at one k-point, with collinear spin from a ferromagnetic start, then relaxed each glass's atoms and volume at 0 K. So fast a quench leaves more disorder than a real glass has, and the composition may really crystallise or unmix.", "cell": "Number 2 of 4. One cell's values scatter about the glass's.", "atoms_in_the_cell": {"B": 10, "Co": 72, "Fe": 18}, "structure": {"method": "A learned potential's quench, relaxed in r²SCAN by VASP.", "cubic_cell_side_angstrom": 10.186, "positions_angstrom": {"B": [[2.95, 9.87, 6.5], [8.58, 5.85, 5.13], [4.99, 4.63, 10.0], [6.22, 2.04, 8.81], [1.63, 4.17, 0.66], [6.88, 3.46, 4.65], [6.99, 1.88, 1.94], [3.14, 6.51, 5.3], [9.02, 4.2, 9.89], [9.9, 0.67, 9.85]], "Co": [[3.06, 8.84, 4.78], [1.21, 7.27, 5.44], [1.92, 2.2, 1.78], [9.86, 9.14, 4.77], [9.04, 7.59, 6.22], [4.95, 7.79, 8.42], [0.6, 5.28, 9.28], [4.39, 8.76, 2.51], [1.91, 5.02, 4.97], [4.71, 9.17, 0.04], [1.38, 8.57, 3.05], [3.94, 0.99, 5.14], [7.64, 7.6, 4.19], [4.96, 3.0, 4.88], [4.61, 5.63, 6.67], [4.37, 6.86, 0.59], [7.17, 3.88, 9.03], [8.51, 3.62, 5.76], [0.18, 2.72, 0.06], [6.49, 5.41, 4.96], [8.07, 3.39, 1.25], [9.0, 9.83, 8.0], [2.15, 5.61, 7.27], [1.89, 4.56, 2.72], [9.43, 3.64, 8.0], [10.07, 7.3, 8.24], [10.04, 4.44, 4.18], [3.31, 3.58, 6.38], [8.17, 7.01, 1.73], [5.7, 2.78, 0.57], [1.84, 3.41, 8.45], [8.17, 2.4, 3.57], [3.95, 2.73, 2.71], [3.13, 5.21, 9.42], [5.55, 1.06, 3.0], [3.04, 9.48, 8.51], [6.71, 1.45, 5.27], [6.57, 10.01, 8.5], [7.98, 0.1, 3.81], [9.91, 5.13, 1.4], [8.56, 9.21, 0.1], [2.93, 6.8, 3.16], [8.43, 6.14, 9.62], [0.79, 9.25, 9.3], [6.76, 8.99, 2.23], [5.96, 5.83, 8.63], [2.21, 7.31, 9.07], [0.18, 0.9, 3.49], [5.78, 9.45, 4.49], [10.15, 5.4, 6.52], [9.3, 1.14, 5.72], [4.48, 1.1, 9.16], [3.93, 0.8, 1.24], [0.14, 7.57, 0.67], [7.6, 9.53, 6.12], [1.96, 6.23, 1.07], [5.84, 6.54, 2.67], [4.68, 3.55, 8.4], [9.27, 8.88, 2.48], [5.21, 1.68, 7.03], [7.87, 5.58, 7.18], [2.78, 1.5, 7.43], [7.72, 1.78, 7.35], [2.02, 1.04, 9.72], [6.37, 7.43, 6.42], [7.66, 7.9, 8.24], [2.2, 2.71, 4.23], [6.43, 0.45, 0.6], [8.79, 0.97, 1.57], [6.31, 3.78, 6.75], [6.09, 3.74, 2.82], [1.52, 0.77, 5.45]], "Fe": [[6.65, 5.28, 0.85], [8.03, 5.04, 3.16], [0.31, 1.46, 7.92], [4.15, 4.97, 4.11], [4.11, 4.82, 1.67], [2.58, 8.64, 0.92], [0.79, 0.06, 1.36], [0.95, 9.19, 6.9], [2.72, 0.38, 3.17], [0.79, 3.09, 6.14], [4.9, 7.34, 4.65], [10.06, 6.71, 3.45], [6.58, 7.79, 0.14], [5.03, 9.55, 6.71], [8.19, 1.78, 9.6], [3.23, 7.74, 6.91], [10.12, 2.99, 2.43], [3.34, 2.95, 0.12]]}}, "density": {"method": "The volume that VASP's r²SCAN gave after the learned potential's quench.", "known_error": "Against 31 measured amorphous metals it was 3% high on average, and its root-mean-square error in a change was 9%.", "g_per_cm3": 8.42}}